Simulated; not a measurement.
{"formula": "GeO2", "space_group": "P3_121", "property": "Pockels effect", "method": {"name": "r²SCAN perturbation theory for χ⁽²⁾, the Raman tensors, the Born charges and the vibrations at Γ, in a clamped cell at 0 K and at low optical frequency", "program": "The DFT code, with our own scripts for combining those by Veithen, Gonze and Ghosez's formula", "known_error": "In our tests on ten bulk crystals with gaps over 1.5 eV in r²SCAN, a main entry was typically 16% from the measured one and 0.6 to 1.3 times it, but three or four times off against films of AlN and GaN, and other entries were rougher."}, "notes": ["r is in Voigt's notation, with x along a and z along c. Symmetry gives the entries that aren't listed, and all change sign in the inverted crystal.", "Each largest value is over all polarisations of the light and directions of the field. The field's sense, which isn't given, is the one that makes r positive, and its parts' signs follow that.", "A field E changes the refractive index n by −n³rE/2.", "A direction in square brackets is a lattice vector's.", "The remaining notes are on the crystal's structure and ground state.", "A real form can lie above another if it is made at high pressure or temperature. DFT can also misrank two forms, as r²SCAN puts rutile above anatase, and hcp Co above bcc.", "The gap in r²SCAN is typically 20 to 30% too narrow, by our tests."], "values": {"largest_r_pm_per_V": 0.99, "largest_n3r_pm_per_V": 4.93, "largest_n3r_over_the_permittivity_along_the_field_pm_per_V": 0.84, "of_the_largest_r": {"light_polarised": "at θ = 85° from z and φ = −30° from x", "field": "along [110]", "electrons_part_pm_per_V": 0.76, "ions_part_pm_per_V": 0.23, "clamped_permittivity_along_the_field": 5.86, "vibrations_that_give_most": [{"frequency_cm-1": 242, "part_pm_per_V": 0.29, "kinetic_energy": "69% on Ge and 31% on O"}, {"frequency_cm-1": 122, "part_pm_per_V": 0.22, "kinetic_energy": "90% on O and 10% on Ge"}, {"frequency_cm-1": 512, "part_pm_per_V": -0.19, "kinetic_energy": "64% on O and 36% on Ge"}]}, "r_pm_per_V": {"r11": -0.98, "r41": 0.08}, "electrons_parts_pm_per_V": {"r11": -0.76, "r41": 0.0}, "ions_parts_pm_per_V": {"r11": -0.22, "r41": 0.08}, "refractive_indices_for_light_polarised": {"across c": 1.708, "along c": 1.736}}, "measured": ["Measured: refractive index 1.695 (α-quartz type, in the basal plane).", "Measured: refractive index 1.735 (at 589 nm, along c, polarizing microscope).", "Measured: refractive index 1.735 (α-quartz type, along c).", "Measured: refractive index 1.697 (quartz type, single crystal, at 589 nm, in the basal plane)."], "structure": {"cell": {"a": 4.988, "c": 5.675}, "sites": [["Ge", "3a", 0.451, 0, "1/3"], ["O", "6c", 0.093, 0.6968, 0.4232]], "relaxed_in": "r²SCAN", "starting_structure": "a measured one from the Crystallography Open Database"}, "ground_state": {"method": "r²SCAN", "program": "dft", "energy_above_hull_meV_per_atom": 58, "magnetic_order": "none"}, "notes_on_the_results": {"notes": ["The electrons' response keeps r²SCAN's own gap, which is about 4.2 eV on its k-mesh, though a mesh can miss the band edges. The cell is clamped, as above its acoustic resonances, so the part that a piezoelectric strain adds is left out.", "The product n³r is largest for about the same light and field as r.", "The ratio of n³r to the clamped permittivity along the field is largest for about the same light and field as r.", "The remaining notes are on the crystal's structure and ground state.", "The crystal lies 58 meV per atom above another structure of this formula, one from the Materials Project in space group P4_2/mnm."]}, "run_times": {"this_property": ["r²SCAN DFPT Raman tensors and χ⁽²⁾ with their ground state (9 atoms, 48 k-points, 384-point k-mesh for the field's response in a reduced basis): 6.7 min on 16 vCPUs (AMD EPYC).", "r²SCAN DFPT Γ-point phonons, permittivity and Born charges with their ground state (9 atoms, 100 k-points, 144-point k-mesh for the field's response in a reduced basis): 72 s on 16 vCPUs (AMD EPYC).", "Together these used 2.1 vCPU-hours."]}}